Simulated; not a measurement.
{"formula": "V5RhIr4", "space_group": "P4/mmm", "property": "relaxed structure and formation energy", "method": {"name": "r²SCAN", "program": "dft", "known_error": "On magnetic metals in our tests, it missed measured formation enthalpies by 0.08 eV per atom and volumes by 2% on average. Its competing phases and elements may have used any of our builds. Put on one zero, their energies agreed within 0.13 meV per atom in nine of ten, but about one magnetic run in fifty ended in another state."}, "notes": ["A learned potential took the relaxation's first steps, and DFT finished it. No distortion of lower symmetry was looked for, except any that an order of spins or orbitals brings, so the crystal may be unstable against one.", "The hull is built from a list of measured and predicted phases of these elements, in the same method. Most of those were relaxed by a learned potential and then loosely by DFT, which in a few left the potential's cell as it was.", "In our tests the cohesive energies of 22 transition metals missed by 0.4 eV per atom on average, and a compound carries its elements' errors in proportion.", "The states at the Fermi level are averaged over about 0.1 eV.", "A label such as V1 counts that element's sites, in the structure's order.", "The formation energy is relative to bcc V, fcc Rh and fcc Ir.", "Our list of phases has no other structure of this formula, so none was compared.", "r²SCAN can give a metal moments that are too large, or that the real one lacks, and can choose the wrong order."], "caution": "Some of these results are doubtful; see the notes after them.", "structure": {"cell": {"a": 2.75, "c": 18.088}, "sites": [["V", "1a", 0, 0, 0], ["V", "2g", 0, 0, 0.2004], ["V", "2g", 0, 0, 0.4], ["Rh", "1d", 0.5, 0.5, 0.5], ["Ir", "2h", 0.5, 0.5, 0.0995], ["Ir", "2h", 0.5, 0.5, 0.3017]], "relaxed_in": "r²SCAN", "before_relaxation": {"source": "a calculated one from the Alexandria database", "space_group": "P4/mmm", "cell": {"a": 2.753, "c": 18.322}, "sites": [["V", "1a", 0, 0, 0], ["V", "2g", 0, 0, 0.2005], ["V", "2g", 0, 0, 0.4002], ["Rh", "1d", 0.5, 0.5, 0.5], ["Ir", "2h", 0.5, 0.5, 0.1002], ["Ir", "2h", 0.5, 0.5, 0.3008]]}}, "values": {"formation_energy_eV_per_atom": -0.526, "energy_above_hull_meV_per_atom": 49, "cohesive_energy_eV_per_atom": 6.26, "band_gap_eV": 0.0, "states_at_fermi_level_per_eV_per_atom": 0.88, "unenhanced_sommerfeld_coefficient_mJ_per_K2_per_mol_of_atoms": 2.07, "density_g_per_cm3": 13.67, "volume_Å3_per_atom": 13.68, "magnetic_order": "ferromagnetic", "kind_of_order_is_decided_in_this_method": false, "net_moment_μB_per_formula_unit": 2.74, "dimensions_of_bonding": 3, "is_polar": false, "nearest_neighbours_Å": {"V–Ir": 2.63, "V–Rh": 2.66}, "neighbours": {"V1": "8 Ir at 2.65 Å and 4 V at 2.75 Å [cuboctahedron]", "V2": "8 Ir at 2.67 Å and 4 V at 2.75 Å [cuboctahedron]", "V3": "4 Ir at 2.63 Å, 4 Rh at 2.66 Å and 4 V at 2.75 Å [cuboctahedron]", "Rh": "8 V at 2.66 Å and 4 Rh at 2.75 Å [cuboctahedron]", "Ir1": "8 V (4 at 2.65 and 4 at 2.67 Å) and 4 Ir at 2.75 Å [cuboctahedron]", "Ir2": "8 V (4 at 2.63 and 4 at 2.67 Å) and 4 Ir at 2.75 Å [cuboctahedron]"}, "shortest_distances_of_other_pairs_Å": {"Rh–Ir": 3.59}, "lowest_mixture_of_other_formulas": [{"formula": "VIr", "space_group": "Cmmm", "share_of_atoms": 0.733, "formation_energy_eV_per_atom": -0.605, "structure_is_from": "the Materials Project"}, {"formula": "V3Ir", "space_group": "Pm-3n", "share_of_atoms": 0.133, "formation_energy_eV_per_atom": -0.563, "structure_is_from": "the Materials Project"}, {"formula": "VRh3", "space_group": "P6_3/mmc", "share_of_atoms": 0.133, "formation_energy_eV_per_atom": -0.424, "structure_is_from": "the Materials Project"}], "energy_above_that_mixture_meV_per_atom": 49}, "notes_on_the_results": {"notes": ["The VRh₃ in the mixture lies 9 meV per atom below a measured form, which is in space group Pm-3m (COD 1523066).", "The magnetic order is undecided, since the lowest states are too close to rank with confidence.", "Its bands and formation energy have no values with spin–orbit coupling, since the further runs for that didn't find the crystal's magnetic state again. Those runs have no gap, with the coupling or without it."]}, "run_times": {"relaxation_and_ground_state": ["The learned potential PET-OMat, first guess at the structure, which DFT may not use (10 atoms): 8 s on 4 vCPUs (Intel Xeon).", "r²SCAN single point, 18 runs: from 10 s (10 atoms, 242 k-points, light settings) to 1.8 min (10 atoms, 242 k-points, spin-polarised, light settings) on 4 vCPUs (AMD EPYC), summing to 11 min.", "r²SCAN single point, 13 runs (spin-polarised): from 13 s (20 atoms, 162 k-points, light settings) to 61 s (20 atoms, 338 k-points) on 16 vCPUs (AMD EPYC), summing to 6.1 min.", "r²SCAN relaxation, 7 runs (spin-polarised): from 18 s (10 atoms, 676 k-points, 4 steps) to 64 s (20 atoms, 196 k-points, 6 steps) on 16 vCPUs (AMD EPYC), summing to 3.3 min.", "r²SCAN relaxation (10 atoms, 288 k-points, 5 steps): 25 s on 4 vCPUs (AMD EPYC).", "r²SCAN single point, 6 runs (20 atoms, spin-polarised, light settings): from 3.7 min (128 k-points) to 5.8 min (121 k-points) on 4 vCPUs (AMD EPYC), summing to 28 min.", "r²SCAN single point, 4 runs (20 atoms, 128 k-points, spin-polarised, light settings): 78 s to 8.0 min each on 16 vCPUs (AMD EPYC), summing to 22 min.", "r²SCAN single point with band energies (10 atoms, 676 k-points, bands at 198 k-points, spin-polarised): 27 s on 16 vCPUs (AMD EPYC).", "r²SCAN single point with density of states (10 atoms, 162 k-points, 1,296-point k-mesh for the density of states, spin-polarised): 17 s on 16 vCPUs (AMD EPYC).", "r²SCAN+SOC single point with density of states (10 atoms, 162 k-points, 1,296-point k-mesh for the density of states): 40 s on 16 vCPUs (AMD EPYC).", "Together these used 12 vCPU-hours."]}}